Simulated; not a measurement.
{"film": "amorphous In–Zn oxide (In:Zn = 2:1)", "defect": "one added H", "method": "Plane-wave PAW DFT in VASP 6.6.1, with the potentials In_d, Ga_d_GW, Zn, O and H, at 450 eV, in a periodic amorphous cell of about 72 metal atoms, made self-consistent at the one k-point (¼, ¼, ¼). Each run begins with a rough one in PBEsol, which in a charged cell gives a BRMIX warning, as it starts from neutral atoms. Every run is a single point at a structure that r²SCAN relaxed in our DFT code, in a cell that a learned potential had quenched. A defect's structure is a minimum from a search about one site. It needn't be the lowest there, nor its charge the stable one. The cell has one defect for about 100 O, and a uniform background cancels any charge. Its O are matched to the perfect film's by the least movement, which also names any vacant site, and a distance from the defect is from the nearest of that site and its H. r²SCAN and LAK are meta-GGAs, and HSE06 is a screened hybrid. A shift is a core electron's binding energy, as XPS sees it, less its element's mean in the perfect cell. An initial-state shift has no hole, and is that of the depth of r²SCAN's 1s level, for the metals too. A shift with the hole comes from the cost in total energy of taking an electron from one atom's O 1s, In 3d, Ga 2p or Zn 2p shell and out of the cell, while the valence electrons relax, without spin, and the atoms and the other core electrons are held. That cost less the 1s level's depth is set against its mean over eight O, or two atoms of that metal, drawn at random from the perfect cell, and the difference is added to the initial-state shift. A defect's cell is aligned with the perfect one on the levels of the half of the atoms that lie furthest from the defect. The atoms described are any hydroxyl's O, the nearest metal to any H on metal and, where electrons are trapped, the nearby metal or pair of metals whose spheres gain most s electrons in r²SCAN. Beside an H, those must also match the metals that hold the electrons in our DFT code. If that leaves no O or no metal, the most changed one is added, which is that within 4 Å whose 1s level the defect moves most, up or down. In, Ga and Zn count as bonded to O within 2.65, 2.35 and 2.5 Å, and to H within 2.45, 2.2 and 2.25, and H to O within 1.3.", "film's_making": "The film is modelled by 8 cubic, periodic and stoichiometric cells of 168 atoms, with no surface and no hydrogen of their own. A learned potential cooled each from a melt, at 30 K/ps from 1,900 to 700 K, at no pressure. Most compositions were cooled more slowly, but those like this one then tend to crystallise. r²SCAN relaxed the cells to zero pressure, though a cube keeps a shear stress of about 1 GPa, and aged them: it put a vacancy (neutral, and +2) or a proton at each O, or a hydride beside each metal atom, relaxed, undid that and relaxed again, and kept any form that was over 0.04 eV lower with no O–O or metal–metal bond. A wider search can still find lower ones. A sputtered or ALD film isn't made so, and its structure may differ.", "known_errors": "An initial-state shift can have the wrong sign beside a defect: in our first 450 or so defects, r²SCAN's hole added 0.4 to 1.0 eV at a hydroxyl, and took 0.3 to 1.0 eV from a metal with trapped electrons, 0.2 ± 0.1 from a hydride's metal and 0.1 ± 0.2 from an O beside a vacancy. Beside a charged defect that was alone, with no free carriers, the shifts would be roughly 0.2 eV higher for each positive charge and lower for each negative one, which can be 100% of them, and that isn't added. The few drawn atoms leave the zero of the shifts with a hole unsure by about 0.04 eV, or 8% of a shift of 0.5 eV. In five defects' cells, a cutoff of 600 eV or four k-points moved r²SCAN's shifts by at most 0.01 eV, or 2% of their mean size. Between gases, such shifts were within about 5% of those of PySCF with all electrons, though each metal had only two or three gases. No larger cell was tried, and no second code has repeated a film.", "lab_check": "Against hydroxyls' measured O 1s shifts in eight crystalline hydroxides and oxyhydroxides, r²SCAN's were 14% (0.16 eV) off on average, mostly too small, which passes our bar of 25%. LAK's and HSE06's were 12% off. In amorphous InGaZnO₄, ZnGa₂O₄ and ZnAl₂O₄, seven separations of O 1s from a metal's line, less the same in that metal's own oxide, were 92% (0.23 eV) off in r²SCAN, which misses that bar, though the sources themselves scatter by 0.1 to 0.3 eV. The shifts of metal–metal bonds in GaSe and InSe had the right sign and were 33% too small, but are too few for a test. No shift at a vacancy or a hydride was checked.", "series": "XPS shifts: added H atoms in amorphous In–Zn oxide (In:Zn = 2:1)", "cell": {"name": "cell 5, site 96", "atoms_with_no_defect": "In48 Zn24 O96", "side_Å": 12.98, "film's_density_g/cm³": 6.48}, "charge": "−1", "hydrogen_is": "H on metal", "atoms_within_4_Å_of_the_defect_or_described_below,_by_their_numbers_in_this_cell,_xyz_in_Å": "H 168: 0.00 0.00 0.00; In 14: -0.95 0.75 -1.49; In 20: 0.30 -1.44 1.31; In 32: 2.01 0.93 -0.16; O 167: 0.70 2.27 1.20; O 96: 2.33 -0.60 1.26; O 116: 0.68 -2.56 -0.68; O 144: 0.90 1.84 -1.84; O 124: -1.83 -1.32 1.71; O 78: 0.13 -0.55 -2.85; O 73: -2.75 -0.17 -1.09; In 47: -0.99 1.61 2.30; O 114: 0.21 -0.08 3.05; O 147: -1.80 2.55 -0.52; Zn 57: 1.58 -1.81 -2.26; O 99: 2.99 -0.39 -1.64; Zn 52: -3.36 -0.15 0.81; Zn 64: -0.83 -3.54 -1.37; In 3: 0.18 3.73 -1.18; O 149: -3.12 1.31 2.12", "about_this_form": ["This form came from a search for H on metal, which usually isn't the lowest at this charge: in r²SCAN a hydroxyl beside a metal–metal bond is often lower.", "The film doesn't go back once this defect is undone, so its changes include a lasting rearrangement."], "atoms": [{"line": "O 1s of atom 167", "is": "the most changed O within 4 Å", "neighbours_(and_how_many_O_each_metal_has)": "Zn at 2.04 Å (4 O), In at 2.12 Å (5 O), In at 2.31 Å (5 O)", "from_the_defect_Å": 2.66, "in_the_perfect_film": "In at 2.13 Å (6 O), In at 2.19 Å (6 O), In at 2.21 Å (5 O), In at 2.23 Å (5 O)", "moved_from_there_Å": 1.9, "initial-state_shift_in_r²SCAN_eV": -0.57, "of_which_the_change_from_the_perfect_film_eV": -0.76, "shift_with_the_hole_eV": {"r²SCAN": -0.77, "LAK": -0.76, "HSE06": -0.83}}, {"line": "In 3d of atom 14", "is": "the nearest metal to an H on metal", "neighbours": "O at 2.06, 2.17, 2.17, 2.22 and 2.23 Å; H at 1.92 Å; nearest metal In at 2.97 Å", "from_the_defect_Å": 1.92, "in_the_perfect_film": "O at 2.07, 2.13, 2.17, 2.19, 2.19 and 2.31 Å; nearest metal In at 2.98 Å", "moved_from_there_Å": 0.13, "initial-state_shift_in_r²SCAN_eV": 0.01, "of_which_the_change_from_the_perfect_film_eV": 0.31, "shift_with_the_hole_eV": {"r²SCAN": -0.04, "LAK": -0.07, "HSE06": -0.09}}], "other_atoms_within_4_Å": {"columns": "the atom (and its neighbours), its distance from the defect in Å, its initial-state shift in r²SCAN, and the change in that from the perfect film, in eV", "rows": ["In 20 (5 O and 1 H, was 6 O) 1.97 0.13 0.29", "In 32 (5 O and 1 H, was 5 O) 2.22 -0.16 -0.18", "O 96 (In4) 2.72 -0.37 0.12", "O 116 (InZn3) 2.74 0.16 -0.01", "O 144 (In4) 2.75 0.36 0.11", "O 124 (In2Zn2) 2.84 0.06 0.15", "O 78 (In3Zn) 2.90 0.47 0.12", "O 73 (In2Zn2) 2.96 -0.07 0.04", "In 47 (5 O) 2.98 0.11 0.00", "O 114 (In3Zn) 3.06 -0.25 0.09", "O 147 (In4) 3.16 -0.34 0.14", "Zn 57 (4 O, was 5 O) 3.30 0.24 0.15", "O 99 (In3Zn) 3.44 0.20 -0.10", "Zn 52 (5 O) 3.46 -0.47 0.11", "Zn 64 (4 O) 3.88 0.29 0.01", "In 3 (5 O) 3.92 0.00 0.03", "O 149 (In3Zn) 3.99 -0.36 0.14"]}, "initial-state_shifts_in_r²SCAN_of_the_cell's_96_O": {"mean_change_from_the_perfect_film_of_the_11_within_4_Å_eV": 0.0, "greatest_eV": {"here": 0.67, "at_the_same_sites_in_the_perfect_film": 0.73}, "number_over_+0.8_eV": {"here": 0, "at_the_same_sites_in_the_perfect_film": 0}}, "rough_addition_to_the_shifts_beside_the_defect_if_it_were_alone,_with_no_background_or_free_carriers,_as_a_point_charge_in_the_film's_calculated_static_permittivity_eV": -0.18, "mean_seconds_for_one_hole_on_16_vCPUs,_with_the_last_two_starting_from_r²SCAN's_orbitals": {"the start in PBEsol": 207, "r²SCAN": 480, "LAK": 434, "HSE06": 1920}, "run_times": ["r²SCAN ground state, with core levels and field gradients, in VASP, 2 runs (168 to 169 atoms): 711 to 785 s each on 16 vCPUs (AMD EPYC).", "single points with a core hole in r²SCAN, then LAK, then HSE06, in VASP, 2 runs (169 atoms): 2,648 to 3,437 s each on 16 vCPUs (Intel Xeon).", "LAK ground state, with core levels and field gradients, in VASP (169 atoms): 879 s on 16 vCPUs (AMD EPYC).", "HSE06 ground state, with core levels and field gradients, in VASP (169 atoms): 2,517 s on 16 vCPUs (Intel Xeon)."]}